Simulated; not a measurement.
{"material": "amorphous SiO₂/largely crystalline HfO₂ with an oxide layer of Pm, at 10.9×10¹⁴ cations/cm²", "family": "thinner and thicker dipole layers between amorphous silica and largely crystalline hafnia", "design": {"dopant": "Pm", "codopant": null, "share": 50, "cations": 12}, "added_cations_1e14_per_cm2": {"Pm": 10.88}, "method": "Learned potentials made this structure. NEP89 quenched the two films, and PET-MAD relaxed them, and then, with every mass set to 25 u, melted the middle of the stack at 5000 K, held it at 3200 K for 4.5 ps, cooled it to 1400 K in 9 ps and then to 100 K, and relaxed it. r²SCAN in our DFT code at 500 eV (PAW, Γ point, dipole correction) then relaxed it for up to 12 steps, towards 0.12 eV/Å. Atoms tagged 0 stayed where the potentials put them, and those tagged 2 moved as one body. The undoped stacks' and crystalline oxides' values were calculated beforehand in our DFT code, with the same PAW files. A threshold shift is the vacuum step of a blank, which is the same stack with a layer of HfO₂, less this stack's. The learned potential is poor for open 4f shells, so it melted La in place of Pm, and only the DFT relaxation tells the two apart. There Pm is trivalent, with its 4f electrons held in the core, so their levels are left out of the gap. The blank's layer has as many cations as this one. What HSE06 adds to the blank is taken from a blank with eight. No cell was tested for whether bonds still join the silica to the hafnia.", "check_against_measurements": "At this dose the method failed its check. With La, Al and Y, mean shifts from the blank were 0.37 V off, where predicting no shift gives 0.29, though the three came out in the measured order. From the stack with no layer, which wasn't the check's zero, they were 0.20 V off. The measured values were interpolated or scaled from other doses, and the other elements and quantities are unchecked at this one. No measured shift was compared for Pm.", "limits": "There is no silicon channel, gate metal or fixed charge, and the layer was put at the interface by hand. The potentials have no explicit long-range electrostatics. PET-MAD's energies favour large dipoles more than r²SCAN's do, so it probably exaggerates differences between layers. The slab's free faces can set its gap. The melt's height is fixed by an assumed volume for each oxide, which the added thickness mostly repeats.", "note": "This is one small glass. Its step scatters from glass to glass by 0.6 to 1.2 V, depending on the layer, so only the mean of many is a prediction. A state's shares are as our DFT code divides it among the atoms, and another division would give other shares.", "caution": "Some of these results are doubtful; see the notes after them.", "zero_of_the_shifts": "The blank only adds HfO₂ to HfO₂, which should shift nothing, yet its vacuum step lies 0.41 ± 0.05 V from that of the stack with no layer, for an unknown cause. So the zero of these shifts is unsure by about that much, and those from the blank were mostly more negative than the measured ones.", "threshold_shift_of_all_cells_V": {"mean": -0.833, "standard_error": 0.078, "cells": 128, "mean_from_the_stack_with_no_layer": -0.423}, "r2SCAN": {"vacuum_step_hafnia_less_silica_eV": -1.204, "slab_gap_eV": 4.204, "highest_filled_state_shares": {"Si": 0.0, "O": 0.95, "Hf": 0.04, "Pm": 0.01}, "lowest_empty_state_shares": {"Si": 0.0, "O": 0.4, "Hf": 0.55, "Pm": 0.05}, "threshold_shift_V": -0.648, "largest_force_left_eV_per_angstrom": 0.088, "dopants": {"Pm": {"effective_coordination_number": 5.7, "oxygen_bond_angstrom": 2.382, "share_of_its_oxygens_on_Si": 0.51, "share_of_its_oxygens_on_Hf": 0.53}}, "Si_O_Si_bridges": 38, "oxygens_on_one_Si": 20, "O_O_bonds": 0}, "structure_from_the_learned_potentials": {"cell_angstrom": [10.5, 10.5, 31.0], "elements": "Si O O O O O O Si O Si O O Si O Si Si O O O O O O O Si O Si Si Si O Si O O Si O Si O O O Si Si O O O O O O Si Si O O O O O O Si Si O O O O O Si Si O O O O Si O Si O Si Hf O O Hf O O Hf Hf Hf O O Hf O O Hf O O O O O O Hf Hf O O Hf O O O O O O O O Hf O O Hf O O Hf Hf O O Hf O O O O O O Hf O Hf O O O Hf O O O Hf Hf Hf Hf O O O O O Hf Hf O O O O Pm O Pm Pm O O O O O Pm O Pm Pm O Pm Pm O Pm O O Pm O O Pm Pm O", "tags": "111010101010111010011001010101100011111010010110000111001101001101000001211112221112221121212212111211121112221221221211222121111212212121212222111111111111111111111111111111", "positions_angstrom": [[4.975, 3.1, 12.969], [4.649, 7.18, 10.713], [3.282, 9.38, 16.982], [4.388, 4.452, 6.203], [1.766, 5.116, 14.389], [7.135, 4.186, 6.136], [3.89, 10.135, 10.629], [8.097, 5.47, 6.512], [3.837, 2.419, 16.842], [2.338, 1.19, 5.947], [6.063, 1.194, 9.933], [5.652, 2.505, 7.58], [5.896, 7.416, 9.744], [8.667, 5.673, 14.078], [9.55, 6.587, 13.018], [0.326, 8.301, 8.572], [9.888, 1.716, 11.591], [5.387, 7.601, 8.181], [7.51, 8.94, 7.114], [8.538, 7.45, 12.062], [2.989, 3.915, 19.631], [2.685, 3.723, 7.915], [7.8, 0.941, 7.705], [0.952, 1.97, 11.205], [9.202, 10.196, 5.559], [5.16, 2.246, 15.913], [0.176, 9.542, 5.89], [9.985, 1.134, 15.177], [9.549, 5.746, 5.811], [4.546, 1.161, 10.536], [9.941, 0.146, 13.792], [5.148, 8.707, 5.919], [6.307, 1.23, 8.352], [0.181, 9.492, 7.504], [2.286, 9.576, 10.757], [6.381, 3.839, 13.214], [8.925, 9.856, 11.433], [7.103, 6.351, 10.01], [7.395, 4.954, 9.25], [5.132, 10.328, 6.175], [9.998, 5.406, 18.296], [1.743, 5.409, 5.975], [5.978, 4.854, 8.417], [1.033, 2.571, 9.677], [0.517, 6.892, 7.782], [3.541, 1.989, 9.601], [3.0, 6.05, 14.975], [0.481, 6.482, 6.208], [0.49, 7.967, 5.422], [2.345, 2.781, 5.49], [3.814, 0.568, 5.63], [6.85, 8.688, 10.364], [1.623, 8.763, 9.501], [0.016, 7.444, 14.003], [2.765, 4.144, 6.345], [6.256, 7.944, 6.85], [7.814, 3.825, 10.263], [6.228, 3.36, 16.362], [8.501, 5.274, 8.087], [4.753, 1.805, 11.986], [6.557, 0.323, 5.512], [7.849, 10.387, 6.443], [8.449, 8.463, 10.777], [2.305, 8.623, 12.043], [1.267, 0.123, 5.318], [1.517, 0.446, 11.128], [5.297, 0.058, 7.801], [2.272, 2.344, 8.661], [1.971, 1.234, 7.531], [5.749, 4.013, 7.026], [7.004, 6.656, 6.232], [9.032, 0.575, 12.459], [10.015, 2.187, 25.247], [8.303, 7.399, 19.316], [1.381, 1.977, 20.097], [10.262, 7.205, 19.219], [8.995, 10.003, 19.137], [3.617, 3.935, 25.674], [2.174, 7.434, 24.152], [4.765, 5.684, 25.24], [2.585, 5.749, 21.255], [6.913, 6.052, 17.07], [0.427, 7.957, 17.526], [10.013, 5.686, 25.255], [6.015, 5.685, 23.655], [6.057, 0.434, 25.621], [6.484, 2.172, 21.35], [6.36, 5.498, 19.605], [8.865, 7.437, 25.682], [3.775, 9.852, 14.226], [8.868, 0.443, 25.682], [5.777, 0.743, 16.028], [8.866, 3.934, 25.677], [4.764, 9.181, 25.245], [10.384, 2.195, 21.528], [0.764, 9.179, 23.67], [6.435, 9.154, 19.855], [2.581, 7.872, 18.006], [7.766, 1.377, 12.922], [0.808, 3.937, 25.62], [1.019, 0.697, 15.713], [4.348, 6.576, 21.227], [4.145, 5.205, 15.707], [3.292, 9.183, 23.858], [7.111, 7.454, 21.946], [4.351, 7.009, 18.317], [1.089, 9.323, 21.522], [8.544, 2.187, 23.858], [0.808, 0.436, 25.62], [7.43, 7.436, 24.148], [1.673, 6.246, 19.519], [3.616, 7.434, 25.672], [10.015, 9.185, 25.257], [6.077, 5.621, 21.574], [8.543, 9.188, 23.871], [3.289, 5.684, 23.857], [6.454, 7.383, 18.474], [0.771, 2.185, 23.664], [7.336, 4.041, 21.98], [10.046, 0.127, 21.506], [0.763, 5.689, 23.668], [3.295, 2.183, 23.863], [6.058, 3.941, 25.62], [3.25, 2.425, 21.139], [3.617, 0.432, 25.676], [4.95, 9.41, 15.829], [8.568, 2.16, 20.81], [4.733, 1.057, 21.012], [10.357, 4.082, 20.628], [7.431, 0.437, 24.154], [10.022, 8.05, 21.084], [8.542, 5.687, 23.867], [6.056, 7.431, 25.616], [8.294, 9.194, 20.877], [7.428, 3.937, 24.148], [1.005, 3.895, 18.886], [4.763, 2.184, 25.253], [7.172, 0.209, 21.966], [6.017, 2.191, 23.67], [6.46, 2.473, 19.313], [0.807, 7.436, 25.63], [6.018, 9.18, 23.663], [2.179, 3.934, 24.147], [2.18, 0.433, 24.149], [2.083, 7.54, 22.047], [2.168, 3.899, 22.094], [1.753, 9.067, 19.567], [2.253, 7.048, 16.043], [6.389, 5.69, 14.932], [1.538, 4.235, 16.953], [2.209, 5.419, 11.957], [4.826, 8.57, 12.557], [4.533, 2.411, 14.406], [10.109, 2.578, 18.251], [5.777, 8.019, 14.637], [2.298, 0.434, 22.042], [10.346, 5.529, 12.09], [8.546, 3.598, 12.426], [9.515, 8.167, 9.564], [2.117, 2.865, 15.076], [8.318, 4.026, 19.33], [6.379, 8.951, 17.218], [0.003, 5.797, 15.997], [7.251, 0.516, 17.998], [9.038, 0.644, 16.389], [4.736, 4.408, 18.041], [3.404, 6.902, 13.668], [1.576, 2.978, 12.262], [1.618, 9.117, 14.356], [3.925, 4.252, 12.641], [10.103, 2.682, 14.742], [0.396, 0.416, 18.172], [4.944, 9.278, 21.576], [4.87, 3.665, 21.464]]}, "structure_after_r2SCAN": {"cell_angstrom": [10.5, 10.5, 31.0], "elements": "Si O O O O O O Si O Si O O Si O Si Si O O O O O O O Si O Si Si Si O Si O O Si O Si O O O Si Si O O O O O O Si Si O O O O O O Si Si O O O O O Si Si O O O O Si O Si O Si Hf O O Hf O O Hf Hf Hf O O Hf O O Hf O O O O O O Hf Hf O O Hf O O O O O O O O Hf O O Hf O O Hf Hf O O Hf O O O O O O Hf O Hf O O O Hf O O O Hf Hf Hf Hf O O O O O Hf Hf O O O O Pm O Pm Pm O O O O O Pm O Pm Pm O Pm Pm O Pm O O Pm O O Pm Pm O", "tags": "111010101010111010011001010101100011111010010110000111001101001101000001211112221112221121212212111211121112221221221211222121111212212121212222111111111111111111111111111111", "positions_angstrom": [[4.835, 3.191, 12.732], [4.618, 7.166, 10.654], [3.016, 9.372, 16.613], [4.388, 4.452, 6.203], [1.67, 5.025, 14.188], [7.135, 4.186, 6.136], [3.797, 10.113, 10.645], [8.097, 5.47, 6.512], [3.584, 2.574, 16.634], [2.338, 1.19, 5.947], [6.044, 1.149, 9.928], [5.652, 2.505, 7.58], [5.884, 7.415, 9.733], [8.512, 5.69, 13.951], [9.442, 6.574, 12.883], [0.326, 8.301, 8.572], [9.808, 1.845, 11.516], [5.387, 7.601, 8.181], [7.51, 8.94, 7.114], [8.512, 7.56, 11.992], [2.771, 4.031, 19.282], [2.685, 3.723, 7.915], [7.8, 0.941, 7.705], [0.891, 2.017, 11.177], [9.202, 10.196, 5.559], [4.885, 2.432, 15.672], [0.176, 9.542, 5.89], [9.798, 1.139, 14.968], [9.549, 5.746, 5.811], [4.524, 1.114, 10.521], [9.883, 0.123, 13.607], [5.148, 8.707, 5.919], [6.307, 1.23, 8.352], [0.181, 9.492, 7.504], [2.17, 9.613, 10.734], [6.24, 3.895, 13.122], [8.862, 9.975, 11.22], [7.095, 6.359, 10.007], [7.392, 4.958, 9.258], [5.132, 10.328, 6.175], [9.676, 5.397, 17.985], [1.743, 5.409, 5.975], [5.978, 4.854, 8.417], [1.061, 2.684, 9.688], [0.517, 6.892, 7.782], [3.534, 1.939, 9.574], [2.825, 6.047, 14.765], [0.481, 6.482, 6.208], [0.49, 7.967, 5.422], [2.345, 2.781, 5.49], [3.814, 0.568, 5.63], [6.814, 8.716, 10.274], [1.627, 8.749, 9.467], [-0.056, 7.39, 13.867], [2.765, 4.144, 6.345], [6.256, 7.944, 6.85], [7.788, 3.827, 10.28], [5.978, 3.52, 16.134], [8.501, 5.274, 8.087], [4.74, 1.745, 11.97], [6.557, 0.323, 5.512], [7.849, 10.387, 6.443], [8.403, 8.525, 10.684], [2.081, 8.679, 12.024], [1.267, 0.123, 5.318], [1.385, 0.484, 10.998], [5.297, 0.058, 7.801], [2.272, 2.344, 8.661], [1.971, 1.234, 7.531], [5.749, 4.013, 7.026], [7.004, 6.656, 6.232], [8.963, 0.638, 12.298], [9.793, 2.198, 24.877], [8.045, 7.534, 18.982], [1.18, 2.006, 19.653], [9.98, 7.187, 18.859], [8.685, 10.128, 18.781], [3.396, 3.947, 25.304], [1.953, 7.446, 23.782], [4.544, 5.695, 24.87], [2.356, 5.74, 20.874], [6.749, 6.24, 16.71], [0.158, 7.939, 17.174], [9.792, 5.697, 24.886], [5.793, 5.696, 23.285], [5.835, 0.445, 25.251], [6.264, 2.174, 20.986], [6.205, 5.502, 19.223], [8.644, 7.449, 25.312], [3.497, 9.94, 13.99], [8.647, 0.454, 25.312], [5.491, 0.916, 15.719], [8.645, 3.946, 25.307], [4.542, 9.193, 24.876], [10.21, 2.199, 21.195], [0.543, 9.191, 23.3], [6.162, 9.198, 19.532], [2.331, 7.9, 17.705], [7.72, 1.412, 12.862], [0.586, 3.949, 25.25], [0.803, 0.717, 15.605], [4.123, 6.556, 20.86], [4.032, 5.369, 15.555], [3.071, 9.194, 23.488], [6.875, 7.475, 21.591], [4.112, 7.044, 18.027], [0.887, 9.329, 21.147], [8.323, 2.199, 23.488], [0.587, 0.448, 25.25], [7.209, 7.448, 23.778], [1.418, 6.297, 19.162], [3.395, 7.446, 25.302], [9.794, 9.197, 24.887], [5.88, 5.666, 21.189], [8.322, 9.2, 23.501], [3.067, 5.696, 23.487], [6.213, 7.482, 18.122], [0.55, 2.196, 23.294], [7.107, 4.072, 21.601], [9.858, 0.152, 21.098], [0.541, 5.7, 23.298], [3.074, 2.195, 23.493], [5.836, 3.952, 25.25], [3.047, 2.436, 20.729], [3.396, 0.444, 25.306], [4.714, 9.54, 15.534], [8.38, 2.2, 20.576], [4.509, 1.042, 20.663], [10.17, 4.115, 20.319], [7.21, 0.449, 23.784], [9.804, 8.094, 20.701], [8.321, 5.699, 23.497], [5.835, 7.442, 25.246], [8.069, 9.238, 20.478], [7.206, 3.949, 23.778], [0.753, 3.904, 18.552], [4.542, 2.196, 24.883], [6.933, 0.211, 21.611], [5.796, 2.202, 23.3], [6.338, 2.435, 18.964], [0.586, 7.448, 25.26], [5.796, 9.192, 23.293], [1.958, 3.945, 23.778], [1.959, 0.445, 23.779], [1.872, 7.555, 21.668], [1.968, 3.874, 21.728], [1.504, 9.166, 19.174], [2.003, 7.055, 15.757], [6.191, 5.782, 14.677], [1.236, 4.248, 16.641], [2.034, 5.299, 11.885], [4.472, 8.494, 12.436], [4.193, 2.72, 14.198], [9.768, 2.61, 17.994], [5.531, 8.068, 14.397], [2.044, 0.484, 21.667], [10.172, 5.448, 11.98], [8.402, 3.602, 12.436], [9.502, 8.159, 9.524], [1.852, 2.832, 14.913], [8.133, 3.981, 19.107], [6.119, 9.108, 16.936], [-0.172, 5.844, 15.742], [7.019, 0.615, 17.592], [8.794, 0.662, 16.125], [4.547, 4.552, 17.756], [3.242, 6.781, 13.393], [1.549, 2.913, 12.319], [1.405, 9.152, 14.306], [3.924, 4.266, 12.017], [9.924, 2.678, 14.51], [0.076, 0.483, 17.953], [4.812, 9.343, 21.252], [4.667, 3.646, 21.056]]}, "notes_on_the_results": {"known_limit": "Where our DFT code holds a lanthanide's 4f shell in the core, it uses pslibrary's PAW files with an added f projector. That projector was set by agreement with VASP, so a repeat in VASP isn't wholly independent. "}, "run_times": ["melt and quench of 2 cells with the learned potential PET-MAD, 64 runs (174 atoms): 4,081 to 6,000 s each on 4 vCPUs (AMD EPYC).", "r²SCAN relaxation in our DFT code, 128 runs (174 atoms): 169 to 997 s each on 16 vCPUs (AMD EPYC, Intel Xeon).", "HSE06 single point in our DFT code, 4 runs (174 atoms): 548 to 1,548 s each on 16 vCPUs (AMD EPYC, Intel Xeon)."]}